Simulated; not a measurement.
{"formula": "W2O3I4", "space_group": "P2/m", "property": "band gap", "method": {"name": "HSE06, without phonons or spin–orbit coupling", "program": "dft", "known_error": "In our tests HSE06 left no gap in two magnets that are measured to have one of about 1 eV or more."}, "notes": ["The calculation keeps the crystal's symmetry, so it could miss a gap that needs orbitals or charges to order, or atoms to pair.", "Spin–orbit coupling, which is left out, can open a gap in a partly filled 4d or 5d shell.", "An atomic sphere holds only a third to three quarters of a 4d or 5d ion's spin.", "The remaining notes are on the crystal's structure and ground state.", "The magnetic orders were compared without spin–orbit coupling, which is strong on W, and can change which is lowest.", "r²SCAN+U+rVV10 can choose the wrong magnetic order, or give one to a crystal that really has none.", "A U can give moments to a compound with one d electron that really has none, as it does the metal SrVO₃, and VO₂, whose ions really pair."], "caution": "The crystal's structure or ground state is in some doubt; see the notes after the results.", "structure": {"cell": {"a": 7.614, "b": 3.81, "c": 8.823, "beta": 111.54}, "sites": [["W", "1a", 0, 0, 0], ["W", "1d", 0.5, 0, 0], ["O", "1b", 0, 0.5, 0], ["O", "2m", 0.2599, 0, 0.9996], ["I", "2m", 0.1406, 0, 0.3327], ["I", "2n", 0.3943, 0.5, 0.7492]], "relaxed_in": "r²SCAN+U+rVV10 (U = 3 eV on W)", "starting_structure": "a calculated one from the Open Quantum Materials Database"}, "values": {"band_gap_eV": 0.0, "sizes_of_the_largest_moments_within_atomic_spheres_μB": {"W": 0.4}}, "ground_state": {"method": "r²SCAN+U+rVV10", "program": "dft", "energy_above_hull_meV_per_atom": 57, "band_gap_eV": 0.0, "band_gap_with_spin_orbit_eV": 0.0, "magnetic_order": "antiferromagnetic"}, "notes_on_the_results": {"notes": ["The valence and conduction bands overlap, by at least 0.41 eV.", "The remaining notes are on the crystal's structure and ground state.", "The crystal's relaxation began in space group C2/m with 18 atoms in the primitive cell, and ended within 0.03 Å of the higher symmetry of space group P2/m.", "A U works against bonds between atoms of Mo or W, and favours moments in their place. In this crystal, atoms of Mo or W have moments, and their polyhedra share edges or faces. Not all such neighbours really bond. But if these do, their moments, their couplings and the gap may be false, and a form with shorter bonds may be more stable. An oxide may also seem much more stable than it is: of 36 with such moments, the U lowered the energy above the hull in 28, and by over 100 meV per atom in 11.", "The crystal comes out as a metal with its U, which suits insulators: a U favours moments, and an order of charges or orbitals that would open a gap can be missed.", "Spin–orbit coupling takes the ground state's density of states at the Fermi level from 0.08 to 0.10 per eV per atom."]}, "run_times": {"this_property": ["HSE06 single point with band energies, 2 runs (18 atoms, 36 k-points, bands at 8 k-points, spin-polarised): 2.1 to 2.2 min each on 32 vCPUs (Intel Xeon).", "PBEsol+U single point, 2 runs (18 atoms, 6 k-points, spin-polarised): 13 to 18 s each on 4 vCPUs (Intel Xeon).", "PBEsol+U search for the lowest filling of the orbitals (18 atoms, 6 k-points, spin-polarised, light settings): 7.0 min on 4 vCPUs (Intel Xeon).", "Together these used 2.8 vCPU-hours."]}}